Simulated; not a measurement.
{"formula": "AlSiP3", "space_group": "Pnma", "property": "large polarons", "method": {"name": "r²SCAN, by Fröhlich's model and Feynman's solution of it, from the band masses, the Born charges and the vibrations at Γ", "program": "dft", "known_error": "In our tests on six simple semiconductors and halides, the electrons' coupling lay within 20% of the value that follows from measurements in five (listed by Devreese, arXiv:cond-mat/0004497) and was half of it in CuCl (whose measured phonon we took from memory), and holes, edges of d or f bands and compounds of Pb, Bi or Po weren't tested."}, "notes": ["Masses are in electron masses, at the polar phonons' energy from each band edge, and α is the Fröhlich coupling. The model leaves out short-range forces, which can trap a carrier whatever its α.", "Here k is in the reciprocal vectors of the cell that is given."], "caution": "Some of these results are doubtful; see the notes after them.", "structure": {"cell": {"a": 5.886, "b": 9.886, "c": 6.114}, "sites": [["Al", "4a", 0, 0, 0], ["Si", "4c", 0.0001, 0.25, 0.4378], ["P", "4c", 0.1136, 0.25, 0.0878], ["P", "8d", 0.1101, 0.0588, 0.6068]], "relaxed_in": "r²SCAN", "starting_structure": "a measured one from the Crystallography Open Database"}, "values": {"electron_frohlich_coupling": 0.263, "electron_polaron_binding_meV": 11, "electron_polaron_mass_m_e": 0.32, "hole_frohlich_coupling": 0.372, "hole_polaron_binding_meV": 15, "hole_polaron_mass_m_e": 0.49, "mean_longitudinal_polar_phonon_meV": 42}, "ground_state": {"method": "r²SCAN", "program": "dft", "energy_above_hull_meV_per_atom": 12, "magnetic_order": "none"}, "notes_on_the_results": {"notes": ["ε∞ is 11.96 and ε₀ is 17.4, and 1/ε∞ − 1/ε₀, as a mean over directions, is 0.0254. The longitudinal polar modes that screen most lie between 23 and 62 meV.", "Electrons, at the zone-boundary point k = (0.5, 0, 0.5): the conductivity mass is 0.31, and α uses ⟨√m⟩² = 0.31, over 2 bands. Summed over the polar modes, α is 0.26, and with a mean phonon of 42 meV the length √(ħ/2mω) is 17.2 Å. The polaron is bound by 11.0 meV, and its mass is 0.32.", "Holes, at a point near k = (0, 0.4, 0): the conductivity mass is 0.45, and α uses ⟨√m⟩² = 0.55, over 2 bands. Summed over the polar modes, α is 0.37, and with a mean phonon of 41 meV the length √(ħ/2mω) is 13.0 Å. The polaron is bound by 15.4 meV, and its mass is 0.49. With the band's anisotropy, the coupling adds to the polaron's mass, to first order, as α = 0.48 would in a round band. By direction and band, the masses run from about 0.23 to 7.7 or more, so one mass stands for them only roughly.", "Each band within 0.12 eV of an edge is calculated out to 0.4 Å⁻¹ from it, and interpolated smoothly between the calculated directions. The conductivity mass is from the carriers' mean squared speed in those bands, by Boltzmann's weights. Their kT is set to two fifths of the phonons' energy, so that a parabolic band's current would be carried at that energy.", "For the coupling and the range of masses, a band is taken as a parabola in each direction, which understates α and the polaron's mass where it flattens further out. Where it doesn't reach the phonons' energy, the parabola is fitted where it comes nearest to that, and is rough. In the coupling, a split-off band counts by its Boltzmann factor at 300 K, or is left out if it's over 0.04 eV away and flat in some direction. A polaron's mass is the conductivity mass times the factor that Feynman's whole solution gives for the ellipsoid that best fits its band.", "With so narrow a calculated gap, ε∞ and a light band's mass can be far off, and the polarons' values with them.", "The remaining notes are on the crystal's structure and ground state.", "At its size, the gap in r²SCAN is typically 20 to 40% too narrow, by our tests, and can be under half the real one."]}, "run_times": {"this_property": ["r²SCAN DFPT Γ-point phonons, permittivity and Born charges with their ground state (20 atoms, 48 k-points, 280-point k-mesh for the density and further k-points of its own for the field's response): 88 s on 16 vCPUs (AMD EPYC).", "r²SCAN single point with band energies, 2 runs (20 atoms, 72 k-points): 9 s (bands at 56 k-points) and 11 s (bands at 98 k-points) on 16 vCPUs (AMD EPYC).", "Together these used 29 vCPU-minutes."]}}